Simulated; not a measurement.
{"formula": "(ClF2)(BF4)", "space_group": "P2_1/c", "property": "band gap under pressure", "method": {"name": "r²SCAN+rVV10, from cells of slightly less and more volume with the shape and atoms relaxed, at 0 K", "program": "dft", "known_error": "In our tests of r²SCAN on nine mostly stiff crystals without moments, the gap's dE/d ln V was on average 1.0 eV from the measured one and its dE/dP 7 meV per GPa, though a soft crystal's error per GPa can be many times that."}, "notes": ["Its molecules, chains or layers are only weakly bound to one another, so the modulus, and any slope per GPa, is rough.", "The remaining notes are on the crystal's structure and ground state.", "In a crystal of molecules, the gap in r²SCAN+rVV10 was typically 35 to 45% narrower than by G₀W₀ in our tests."], "caution": "Some of these results are doubtful; see the notes after them.", "values": {"gap_slope_with_pressure_meV_per_GPa": -10.8, "gap_slope_with_log_volume_eV": 0.17, "least_direct_gap_slope_with_log_volume_eV": 0.02, "hydrostatic_bulk_modulus_GPa": 15.9}, "structure": {"cell": {"a": 5.5, "b": 8.71, "c": 9.557, "beta": 115.67}, "sites": [["B", "4e", 0.0678, 0.002, 0.3183], ["Cl", "4e", 0.3302, 0.7228, 0.1131], ["F", "4e", 0.0833, 0.6562, 0.8635], ["F", "4e", 0.1375, 0.0149, 0.1977], ["F", "4e", 0.2107, 0.545, 0.2336], ["F", "4e", 0.2232, 0.0902, 0.4451], ["F", "4e", 0.4319, 0.6458, 0.5352], ["F", "4e", 0.4801, 0.2265, 0.7138]], "relaxed_in": "r²SCAN+rVV10", "starting_structure": "a calculated one from the Materials Project"}, "ground_state": {"method": "r²SCAN+rVV10", "program": "dft", "energy_above_hull_meV_per_atom": 0, "band_gap_eV": 4.02, "magnetic_order": "none"}, "notes_on_the_results": {"notes": ["With 2% less and more volume (steps of 0.02 in ln V), and the shape and atoms relaxed, the pressure changes by +0.35 and −0.29 GPa, which is a bulk modulus of 15.9 GPa. Each 1% of volume changes a by 0.38%, b by 0.25% and c by 0.43%, and the angles too.", "The r²SCAN+rVV10 gap changes by −3 meV when squeezed and by +4 meV when stretched, so dE/d ln V is 0.17 eV and dE/dP is −10.8 meV per GPa.", "The least direct gap changes by 0 meV when squeezed and by +1 meV when stretched, so its dE/d ln V is 0.02 eV and its dE/dP is −1.5 meV per GPa.", "A slope of under 1 eV in the volume is within the method's error, so even its sign is unsure."]}, "run_times": {"this_property": ["r²SCAN+rVV10 relaxation in a fixed cell, 7 runs (32 atoms, 108 k-points): from 13 s (1 step) to 86 s (7 steps) on 16 vCPUs, summing to 6.0 min.", "r²SCAN+rVV10 single point with band energies, 3 runs (32 atoms, 24 k-points, bands at 60 k-points): 21 to 33 s each on 16 vCPUs (Intel Xeon), summing to 81 s.", "Together these used 2.0 vCPU-hours."]}}